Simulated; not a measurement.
{"formula": "Tl2SnAs2Se6", "space_group": "P-3", "property": "electric field gradients and quadrupole couplings", "method": {"name": "r²SCAN+rVV10", "program": "dft", "known_error": "In our tests on 74 crystals, 83 quadrupole couplings of various elements lay typically 10% from the measured ones, and within 25% four times in five, though small ones can be far off."}, "notes": ["The gradients are for atoms at rest. Vzz is the tensor's principal value of largest size. A coupling is the size of eQVzz/h, for the isotope's tabulated quadrupole moment Q (Stone, IAEA, INDC(NDS)-0833, 2021).", "Spin–orbit coupling is left out, which can move the gradients at and beside Tl and Sn. In our tests it moved some heavy elements' by next to nothing, and Bi's in Bi₂Se₃ by over half.", "We haven't compared a gradient at Tl with measurement, so the known error doesn't cover it.", "The remaining notes are on the crystal's structure and ground state.", "Without spin–orbit coupling, a narrow gap in r²SCAN+rVV10 of a compound of Sb, Te, Hg or Tl can be too wide as well as too narrow."], "caution": "Some of these results are doubtful; see the notes after them.", "structure": {"cell": {"a": 7.017, "c": 7.291}, "sites": [["Tl", "2d", "1/3", "2/3", 0.3828], ["Sn", "1a", 0, 0, 0], ["As", "2d", "1/3", "2/3", 0.9262], ["Se", "6g", 0.1054, 0.333, 0.7605]], "relaxed_in": "r²SCAN+rVV10", "starting_structure": "a calculated one, made by putting other elements into a structure from the Materials Project or the Crystallography Open Database and relaxing it with the learned potential PET-OMat"}, "values": {"sites": {"Tl": {"Vzz_1e21_V_per_m2": -0.61, "asymmetry": 0.0}, "Sn": {"Vzz_1e21_V_per_m2": -1.29, "asymmetry": 0.0}, "As": {"Vzz_1e21_V_per_m2": -16.0, "asymmetry": 0.0, "Vzz_axis": "along c", "isotope": "75As", "quadrupole_coupling_size_MHz": 121, "highest_NQR_line_MHz": 60.3}, "Se": {"Vzz_1e21_V_per_m2": -32.1, "asymmetry": 0.97}}}, "ground_state": {"method": "r²SCAN+rVV10", "program": "dft", "energy_above_hull_meV_per_atom": 0, "magnetic_order": "none"}, "notes_on_the_results": {"notes": ["By Löwdin's projections, As's p orbital along the axis of Vzz holds 1.14 electrons, and the two across it 0.88 each on average. These counts move charge from anions to cations, so they compare only between sites with like neighbours, and to about 0.03 electron. In our tests such counts followed large changes of a gradient, but not always those of about 10%.", "Where the asymmetry is near 1, Vzz's sign and axis say little."]}, "run_times": {"this_property": ["r²SCAN+rVV10 single point with electric field gradients (11 atoms, 135 k-points): 27 s on 4 vCPUs (Intel Xeon).", "r²SCAN+rVV10 single point (11 atoms, 135 k-points): 35 s on 4 vCPUs (Intel Xeon).", "Together these used 4.1 vCPU-minutes."]}}